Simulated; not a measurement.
{"formula": "ZnMnGa4S8", "space_group": "P-4", "property": "lattice thermal conductivity", "of": {"temperature_K": 600}, "method": {"name": "the phonons' Boltzmann equation with three-phonon, four-phonon and isotope scattering but none by spins, and wave-like tunnelling between branches, on forces from r²SCAN", "program": "The DFT code, phono3py 4.13 and FourPhonon 1.3, with our own scripts for the force constants", "known_error": "In our test of r²SCAN near 300 K on 44 crystals that are bonded in three dimensions, it lay typically 13% above single crystals' measured values and 50% above polycrystals', and one in ten was off by a factor of 2. None of those was a metal or a magnet, or held hydrogen."}, "notes": ["The crystal is taken as perfectly ordered, and any mixing of its elements on one kind of site, as in a solid solution, would usually lower the conductivity, and greatly if their masses differ widely.", "The conductivity is a mean over directions, for the perfect lattice as it is at 0 K, whether or not that survives to this temperature.", "The force constants were fitted to the forces in 50 randomly displaced supercells, with Born charges found by perturbation theory with PBEsol+U, on the crystal as relaxed in that, with a U of 3.9 eV on Mn.", "The strongest bonds set the cubic forces' share, which says little of a loosely held atom.", "The carriers' medians are weighted by the heat that each mode carries, and that of the free path needn't be the product of the other two. These medians follow whichever modes still carry the heat, so more scattering can raise them.", "Branches are counted from the lowest at each wavevector.", "The phonons' mesh has 605 wavevectors, and a listed mode's share of the heat is that of all its equivalent wavevectors together. The modes nearest Γ also stand for the longer waves that the mesh misses, so their shares, and those of the lowest frequencies, depend on the mesh.", "Tunnelling between branches is in the conductivity, and is left out of the shares of the heat and of the medians.", "An element's sites are numbered in the order in which the structure lists them.", "The heat capacity and the diffusivity too are the vibrations' alone.", "Wavevectors q are in the reciprocal axes of the conventional cell.", "The remaining notes are on the crystal's structure and ground state.", "r²SCAN can choose the wrong magnetic order, or give one to a crystal that really has none."], "caution": "The crystal's structure or ground state is in some doubt; see the notes after the results.", "values": {"conductivity_W_per_m_K": 5.3, "conductivity_by_axis_W_per_m_K": {"a": 4.7, "b": 4.7, "c": 6.4}, "isotopically_pure_conductivity_W_per_m_K": 5.3, "conductivity_in_100_nm_grains_W_per_m_K": 3.1, "conductivity_by_axis_within_one_100_nm_grain_W_per_m_K": {"a": 2.8, "b": 2.8, "c": 3.8}, "frequency_below_which_heat_is_carried_in_100_nm_grains_cm-1": {"50%": 56, "90%": 92}, "percent_of_heat_by_the_lowest_three_branches_in_100_nm_grains": 71, "lattice_thermal_diffusivity_mm2_per_s": 2.8, "isochoric_heat_capacity_MJ_per_m3_K": 1.88, "heat_carriers": {"median_free_path_nm": 65, "median_speed_km_per_s": 2.7, "median_lifetime_ps": 22, "percent_of_heat_capacity_that_carries_half_the_heat": 0.84}, "frequency_below_which_heat_is_carried_cm-1": {"50%": 47, "90%": 79}, "percent_of_heat_by_frequency_cm-1": {"0 to 20": 9, "20 to 30": 16, "30 to 40": 13, "40 to 50": 14, "50 to 60": 17, "60 to 70": 13, "70 to 80": 8, "80 to 90": 3, "90 to 100": 2, "over 100": 4}, "percent_of_heat_by_branch": {"1": 27, "2": 24, "3": 30, "4": 6, "5": 6, "6": 2, "7 to 42": 6}, "modes_that_carry_the_most_heat": [{"branch": 3, "at": "q = (1/11, 0, 1/5)", "equivalent_wavevectors": 8, "frequency_cm-1": 42, "speed_km_per_s": 4.7, "lifetime_ps": 34, "percent_of_heat": 4.4}, {"branch": 3, "at": "q = (1/11, 0, 0)", "equivalent_wavevectors": 4, "frequency_cm-1": 24, "speed_km_per_s": 4.2, "lifetime_ps": 74, "percent_of_heat": 4.1}, {"branch": 1, "at": "q = (1/11, 0, 0)", "equivalent_wavevectors": 4, "frequency_cm-1": 17, "speed_km_per_s": 3.1, "lifetime_ps": 88, "percent_of_heat": 2.6}, {"branch": 1, "at": "q = (1/11, 0, 1/5)", "equivalent_wavevectors": 8, "frequency_cm-1": 18, "speed_km_per_s": 2.2, "lifetime_ps": 92, "percent_of_heat": 2.6}, {"branch": 3, "at": "q = (1/11, 1/11, 1/5)", "equivalent_wavevectors": 8, "frequency_cm-1": 53, "speed_km_per_s": 4.7, "lifetime_ps": 21, "percent_of_heat": 2.4}, {"branch": 2, "at": "q = (1/11, 0, 0)", "equivalent_wavevectors": 4, "frequency_cm-1": 18, "speed_km_per_s": 3.0, "lifetime_ps": 81, "percent_of_heat": 2.3}, {"branch": 3, "at": "q = (0, 0, 1/5)", "equivalent_wavevectors": 2, "frequency_cm-1": 29, "speed_km_per_s": 4.4, "lifetime_ps": 63, "percent_of_heat": 2.3}, {"branch": 3, "at": "q = (1/11, 1/11, 0)", "equivalent_wavevectors": 4, "frequency_cm-1": 38, "speed_km_per_s": 4.4, "lifetime_ps": 43, "percent_of_heat": 2.3}], "heat_capacity_weighted_anharmonic_linewidth_percent_of_frequency": 2.2, "cubic_forces_at_classical_thermal_displacements_percent_of_harmonic": 24, "four_phonon_percent_of_heat_carrying_phonons_scattering": 15, "tunnelling_percent_of_conductivity": 3}, "structure": {"cell": {"a": 5.377, "c": 10.355}, "sites": [["Zn", "1a", 0, 0, 0], ["Mn", "1d", 0.5, 0.5, 0.5], ["Ga", "1b", 0, 0, 0.5], ["Ga", "1c", 0.5, 0.5, 0], ["Ga", "2g", 0, 0.5, 0.2478], ["S", "4h", 0.2385, 0.2426, 0.6324], ["S", "4h", 0.2523, 0.7421, 0.8712]], "relaxed_in": "r²SCAN", "starting_structure": "a calculated one, made by putting other elements into a structure from the Materials Project or the Crystallography Open Database and relaxing it with the learned potential PET-OMat"}, "ground_state": {"method": "r²SCAN", "program": "dft", "energy_above_hull_meV_per_atom": 1, "magnetic_order": "antiferromagnetic"}, "notes_on_the_results": {"notes": ["The forces are those of the antiferromagnetic state that was calculated, at 0 K. Its spins then have less symmetry than the crystal, so the fit averages the force constants over their domains, and misses the harmonic forces by 0.7%. Heat that the spins carry is left out, and so is their scattering of phonons. That scattering would lower the lattice's part, above all where the spins are disordered. In our test at 300 K, MnF₂, MnO and MnTe, and NiO and Fe₂O₃ with a U, came out at 0.7 to 1.4 times their measured conductivities, but Cr₂O₃ at 3.4 times.", "The conductivity would be 17% higher without four-phonon scattering, and unchanged in the relaxation-time approximation.", "Our own correction for the longest sound waves, which phono3py's mesh samples poorly, gives 12% of the conductivity.", "The grains' walls are taken to scatter every phonon. The conductivity in grains includes 0.18 W/(m K) of tunnelling, which was calculated again with the walls' scattering added to the modes' widths. The values by axis within one grain include tunnelling.", "Tunnelling isn't calculated again for the mean values without four-phonon scattering and with one isotope of each element, but is held at 0.17 W/(m K).", "By the fitted force constants, the lowest optical mode at Γ is 80 cm⁻¹, moving the atoms mostly perpendicular to c, with 31% of its kinetic energy on Ga (14% on Ga1 and 13% on Ga2), 26% on S (15% on S1 and 11% on S2), 22% on Zn and 21% on Mn; and the lowest mode of the waves that double the cell, at Z, is 48 cm⁻¹, moving the atoms mostly perpendicular to c, with 42% of its kinetic energy on Ga (21% on Ga3 and 16% on Ga2), 35% on S (27% on S2) and 20% on Zn. A mode can be low because its atoms are heavy, so these shares needn't show which atom is held most loosely.", "A separate calculation of its harmonic spectrum, by frozen waves, found no imaginary mode at its own wavevectors.", "The remaining notes are on the crystal's structure and ground state.", "Without a U, the gap in r²SCAN of a compound with moments on an open d shell can be several times too narrow."]}, "run_times": {"this_property": ["Drawing of randomly displaced supercells: 2 s on 4 vCPUs (AMD EPYC).", "r²SCAN single point, 54 runs (spin-polarised): from 19 s (84 atoms, 3 k-points) to 4.0 min (140 atoms, 12 k-points) on 16 vCPUs (AMD EPYC), summing to 55 min.", "PBEsol+U single point (28 atoms, 20 k-points, spin-polarised): 26 s on 4 vCPUs (AMD EPYC).", "PBEsol+U single point (28 atoms, 64 k-points, spin-polarised): 26 s on 16 vCPUs (AMD EPYC).", "PBEsol+U relaxation (28 atoms, 20 k-points, spin-polarised, 6 steps): 25 s on 16 vCPUs (AMD EPYC).", "PBEsol+U single point with band energies, 2 runs (28 atoms, 64 k-points, spin-polarised): 25 s (bands at 5 k-points) and 73 s (bands at 70 k-points) on 16 vCPUs (AMD EPYC).", "PBEsol+U DFPT permittivity and Born charges with their ground state (28 atoms, 24 k-points, further k-points of its own for the field's response, spin-polarised): 80 s on 16 vCPUs (AMD EPYC).", "phono3py and FourPhonon, phonon Boltzmann transport with three-phonon scattering and randomly sampled four-phonon processes, after a fit of force constants to given forces (14 atoms, 605 three-phonon q-points): 4.1 min on 16 vCPUs (AMD EPYC).", "Together these used 17 vCPU-hours."]}}